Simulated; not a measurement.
{"material": "amorphous Nd₀.₇Hf₀.₃O₁.₆₅ on GaN", "family": "amorphous insulators on GaN and silicon carbide", "design": {"channel": "GaN", "host": "Nd", "guest": "Hf", "share": 0.3, "nitrogen": 0}, "what": "one periodic stack of amorphous Nd₀.₇Hf₀.₃O₁.₆₅ and GaN(0001), with two interfaces", "formula": "Ga120Hf11Nd26H18N120O70", "method": "Quenched from the melt with the learned potential PET-MAD, and partly relaxed in r²SCAN (our DFT code) with the channel's inner planes held. The barriers use this stack's line-up, HSE06 edges for the channel, and dielectric-dependent PBE0 edges for the vibrating glass. The channel is two mirrored halves, whose backs are capped with hydrogen and face each other across a gap.", "check_against_measurements": {"summary": "Barriers for holes were compared with 18 photoemission values from three groups, mostly of simple oxides on GaN. A change of insulator within one group's values was 0.63 eV off, against 1.03 eV for predicting no change, but among the metal oxides alone it was hardly better than predicting no change. Barriers for electrons failed the same check (1.6 eV off, no better than no change), and oxynitrides, the interface's own dipole and the other properties are unchecked.", "properties": {"barrier for holes": {"bar": "missed, with an error in a change of 0.63 eV, where 0.5 was allowed and predicting no change gives 1.03", "least_change_taken_as_resolved": "0.65 eV"}}, "failed": {"barrier for electrons": "an error in a change of 1.63 eV, against a bar of 0.50 and 1.60 for predicting no change"}}, "known_limit": "Against 12 measured cases on GaN and SiC, ten of this method's conduction edges were within about 0.8 eV, as often high as low. MgO's was about 3 eV too low, and that of an oxide of Al and Ti 1.5 eV too high. So a change in the barrier for electrons between insulators was no better than predicting none. Where our DFT code holds a lanthanide's 4f shell in the core, it uses pslibrary's PAW files with an added f projector. That projector was set by agreement with VASP, so a repeat in VASP isn't wholly independent.", "caveats": ["The learned potential treated Nd as La. DFT has Nd with its 4f shell in the core, so the edges leave out any 4f levels.", "By our own rule, a cell is partly crystallised if its cations' strongest Bragg peak is over half a perfect crystal's. Glassy ones have 0.15 to 0.4 of it, and some lie between.", "The hybrid's gaps of these glasses can miss those of real films by about 2 eV either way. Silica's is 9.9 eV against a measured 8.9 (Afanas'ev and Stesmans, 2000), and MgO's barriers on GaN are 2.3 eV for holes and 0.1 for electrons, against a measured 1.2 and 2.8 (Supardan and colleagues, 2019)."], "quench_ps": 13.8, "partly_crystallised": false, "strongest_bragg_peak_of_the_cations": 0.35, "barriers_ev": {"electrons": 1.69, "holes": 0.578}, "r2scan_gap_at_one_k_point_ev": 2.237, "largest_force_left_ev_angstrom": 0.222, "structure_from_learned_potential": {"lattice_angstrom": [[9.567, 5.524, 0.0], [-9.567, 5.524, 0.0], [0.0, 0.0, 46.527]], "sites_fractional": [["Ga", 0.0068, 0.505, 0.603], ["Ga", 0.1694, 0.8355, 0.6021], ["Ga", 0.9984, 0.9974, 0.6001], ["Ga", 0.1628, 0.3293, 0.6031], ["Ga", 0.338, 0.6688, 0.6045], ["Ga", 0.3339, 0.1679, 0.5928], ["Ga", 0.4975, 0.4973, 0.6035], ["Ga", 0.6711, 0.8302, 0.6046], ["Ga", 0.5091, 0.9999, 0.604], ["Ga", 0.6649, 0.3315, 0.6048], ["Ga", 0.8404, 0.6683, 0.6027], ["Ga", 0.8339, 0.1694, 0.6052], ["N", 0.1734, 0.6711, 0.5892], ["N", 0.3395, 0.0018, 0.5896], ["N", 0.166, 0.1661, 0.5876], ["N", 0.3309, 0.4989, 0.5901], ["N", 0.504, 0.8319, 0.59], ["N", 0.5023, 0.3346, 0.5884], ["N", 0.6685, 0.6624, 0.5899], ["N", 0.8318, 0.0016, 0.5896], ["N", 0.6688, 0.1686, 0.5898], ["N", 0.8342, 0.4974, 0.5902], ["N", 0.0041, 0.8333, 0.5877], ["N", 0.9998, 0.3343, 0.5896], ["Ga", 0.1677, 0.6665, 0.5472], ["Ga", 0.3344, 0.9975, 0.5462], ["Ga", 0.1644, 0.167, 0.5454], ["Ga", 0.3329, 0.5003, 0.5477], ["Ga", 0.5006, 0.8326, 0.5478], ["Ga", 0.5036, 0.3366, 0.546], ["Ga", 0.6673, 0.6668, 0.5477], ["Ga", 0.8316, 0.0003, 0.5475], ["Ga", 0.6675, 0.1672, 0.5478], ["Ga", 0.8336, 0.4995, 0.5478], ["Ga", 0.0001, 0.8326, 0.5464], ["Ga", 0.9991, 0.3331, 0.5476], ["N", 0.0, 0.5, 0.5335], ["N", 0.1667, 0.8333, 0.5335], ["N", 0.0, 0.0, 0.5335], ["N", 0.1667, 0.3333, 0.5335], ["N", 0.3333, 0.6667, 0.5335], ["N", 0.3333, 0.1667, 0.5335], ["N", 0.5, 0.5, 0.5335], ["N", 0.6667, 0.8333, 0.5335], ["N", 0.5, 0.0, 0.5335], ["N", 0.6667, 0.3333, 0.5335], ["N", 0.8333, 0.6667, 0.5335], ["N", 0.8333, 0.1667, 0.5335], ["Ga", 0.0, 0.5, 0.4914], ["Ga", 0.1667, 0.8333, 0.4914], ["Ga", 0.0, 0.0, 0.4914], ["Ga", 0.1667, 0.3333, 0.4914], ["Ga", 0.3333, 0.6667, 0.4914], ["Ga", 0.3333, 0.1667, 0.4914], ["Ga", 0.5, 0.5, 0.4914], ["Ga", 0.6667, 0.8333, 0.4914], ["Ga", 0.5, 0.0, 0.4914], ["Ga", 0.6667, 0.3333, 0.4914], ["Ga", 0.8333, 0.6667, 0.4914], ["Ga", 0.8333, 0.1667, 0.4914], ["N", 0.1667, 0.6667, 0.4776], ["N", 0.3333, 1.0, 0.4776], ["N", 0.1667, 0.1667, 0.4776], ["N", 0.3333, 0.5, 0.4776], ["N", 0.5, 0.8333, 0.4776], ["N", 0.5, 0.3333, 0.4776], ["N", 0.6667, 0.6667, 0.4776], ["N", 0.8333, 1.0, 0.4776], ["N", 0.6667, 0.1667, 0.4776], ["N", 0.8333, 0.5, 0.4776], ["N", 0.0, 0.8333, 0.4776], ["N", 1.0, 0.3333, 0.4776], ["Ga", 0.1667, 0.6667, 0.4356], ["Ga", 0.3333, 1.0, 0.4356], ["Ga", 0.1667, 0.1667, 0.4356], ["Ga", 0.3333, 0.5, 0.4356], ["Ga", 0.5, 0.8333, 0.4356], ["Ga", 0.5, 0.3333, 0.4356], ["Ga", 0.6667, 0.6667, 0.4356], ["Ga", 0.8333, 1.0, 0.4356], ["Ga", 0.6667, 0.1667, 0.4356], ["Ga", 0.8333, 0.5, 0.4356], ["Ga", 0.0, 0.8333, 0.4356], ["Ga", 1.0, 0.3333, 0.4356], ["N", 0.0, 0.5, 0.4218], ["N", 0.1667, 0.8333, 0.4218], ["N", 0.0, 0.0, 0.4218], ["N", 0.1667, 0.3333, 0.4218], ["N", 0.3333, 0.6667, 0.4218], ["N", 0.3333, 0.1667, 0.4218], ["N", 0.5, 0.5, 0.4218], ["N", 0.6667, 0.8333, 0.4218], ["N", 0.5, 0.0, 0.4218], ["N", 0.6667, 0.3333, 0.4218], ["N", 0.8333, 0.6667, 0.4218], ["N", 0.8333, 0.1667, 0.4218], ["Ga", 0.0, 0.5, 0.3798], ["Ga", 0.1667, 0.8333, 0.3798], ["Ga", 0.0, 0.0, 0.3798], ["Ga", 0.1667, 0.3333, 0.3798], ["Ga", 0.3333, 0.6667, 0.3798], ["Ga", 0.3333, 0.1667, 0.3798], ["Ga", 0.5, 0.5, 0.3798], ["Ga", 0.6667, 0.8333, 0.3798], ["Ga", 0.5, 0.0, 0.3798], ["Ga", 0.6667, 0.3333, 0.3798], ["Ga", 0.8333, 0.6667, 0.3798], ["Ga", 0.8333, 0.1667, 0.3798], ["N", 0.1667, 0.6667, 0.366], ["N", 0.3333, 1.0, 0.366], ["N", 0.1667, 0.1667, 0.366], ["N", 0.3333, 0.5, 0.366], ["N", 0.5, 0.8333, 0.366], ["N", 0.5, 0.3333, 0.366], ["N", 0.6667, 0.6667, 0.366], ["N", 0.8333, 1.0, 0.366], ["N", 0.6667, 0.1667, 0.366], ["N", 0.8333, 0.5, 0.366], ["N", 0.0, 0.8333, 0.366], ["N", 1.0, 0.3333, 0.366], ["H", 0.3333, 1.0, 0.3441], ["H", 0.1667, 0.1667, 0.3441], ["H", 0.3333, 0.5, 0.3441], ["H", 0.5, 0.8333, 0.3441], ["H", 0.6667, 0.6667, 0.3441], ["H", 0.6667, 0.1667, 0.3441], ["H", 0.8333, 0.5, 0.3441], ["H", 0.0, 0.8333, 0.3441], ["H", 1.0, 0.3333, 0.3441], ["Ga", 0.9949, 0.4941, 0.9996], ["Ga", 0.1606, 0.8269, 0.9981], ["Ga", 0.002, 0.9995, 0.0003], ["Ga", 0.1786, 0.3372, 0.998], ["Ga", 0.3254, 0.6641, 0.9992], ["Ga", 0.3339, 0.1651, 0.009], ["Ga", 0.5053, 0.5013, 0.0018], ["Ga", 0.6616, 0.8291, 0.0004], ["Ga", 0.5023, 0.9985, 0.0015], ["Ga", 0.6662, 0.3295, 0.0007], ["Ga", 0.8316, 0.6667, 0.9995], ["Ga", 0.8314, 0.1637, 0.9996], ["N", 0.16, 0.6631, 0.014], ["N", 0.3295, 0.9944, 0.0131], ["N", 0.168, 0.1685, 0.0144], ["N", 0.337, 0.5029, 0.0134], ["N", 0.4941, 0.8283, 0.0141], ["N", 0.5013, 0.3306, 0.0154], ["N", 0.6684, 0.6674, 0.0148], ["N", 0.8327, 0.9976, 0.0133], ["N", 0.6678, 0.1658, 0.0149], ["N", 0.8306, 0.4983, 0.0137], ["N", 0.9995, 0.8318, 0.0136], ["N", 0.0053, 0.3304, 0.012], ["Ga", 0.1658, 0.6661, 0.0556], ["Ga", 0.3325, 0.9965, 0.0565], ["Ga", 0.1645, 0.1673, 0.0568], ["Ga", 0.3334, 0.5007, 0.0556], ["Ga", 0.4992, 0.8317, 0.0558], ["Ga", 0.5024, 0.335, 0.0574], ["Ga", 0.6679, 0.6676, 0.0562], ["Ga", 0.8329, 0.9996, 0.0554], ["Ga", 0.6675, 0.1669, 0.0563], ["Ga", 0.8336, 0.5005, 0.0556], ["Ga", 0.9999, 0.8326, 0.0555], ["Ga", 0.0009, 0.3331, 0.0549], ["N", 0.0, 0.5, 0.0696], ["N", 0.1667, 0.8333, 0.0696], ["N", 0.0, 0.0, 0.0696], ["N", 0.1667, 0.3333, 0.0696], ["N", 0.3333, 0.6667, 0.0696], ["N", 0.3333, 0.1667, 0.0696], ["N", 0.5, 0.5, 0.0696], ["N", 0.6667, 0.8333, 0.0696], ["N", 0.5, 0.0, 0.0696], ["N", 0.6667, 0.3333, 0.0696], ["N", 0.8333, 0.6667, 0.0696], ["N", 0.8333, 0.1667, 0.0696], ["Ga", 0.0, 0.5, 0.1116], ["Ga", 0.1667, 0.8333, 0.1116], ["Ga", 0.0, 0.0, 0.1116], ["Ga", 0.1667, 0.3333, 0.1116], ["Ga", 0.3333, 0.6667, 0.1116], ["Ga", 0.3333, 0.1667, 0.1116], ["Ga", 0.5, 0.5, 0.1116], ["Ga", 0.6667, 0.8333, 0.1116], ["Ga", 0.5, 0.0, 0.1116], ["Ga", 0.6667, 0.3333, 0.1116], ["Ga", 0.8333, 0.6667, 0.1116], ["Ga", 0.8333, 0.1667, 0.1116], ["N", 0.1667, 0.6667, 0.1254], ["N", 0.3333, 1.0, 0.1254], ["N", 0.1667, 0.1667, 0.1254], ["N", 0.3333, 0.5, 0.1254], ["N", 0.5, 0.8333, 0.1254], ["N", 0.5, 0.3333, 0.1254], ["N", 0.6667, 0.6667, 0.1254], ["N", 0.8333, 1.0, 0.1254], ["N", 0.6667, 0.1667, 0.1254], ["N", 0.8333, 0.5, 0.1254], ["N", 0.0, 0.8333, 0.1254], ["N", 1.0, 0.3333, 0.1254], ["Ga", 0.1667, 0.6667, 0.1675], ["Ga", 0.3333, 1.0, 0.1675], ["Ga", 0.1667, 0.1667, 0.1675], ["Ga", 0.3333, 0.5, 0.1675], ["Ga", 0.5, 0.8333, 0.1675], ["Ga", 0.5, 0.3333, 0.1675], ["Ga", 0.6667, 0.6667, 0.1675], ["Ga", 0.8333, 1.0, 0.1675], ["Ga", 0.6667, 0.1667, 0.1675], ["Ga", 0.8333, 0.5, 0.1675], ["Ga", 0.0, 0.8333, 0.1675], ["Ga", 1.0, 0.3333, 0.1675], ["N", 0.0, 0.5, 0.1812], ["N", 0.1667, 0.8333, 0.1812], ["N", 0.0, 0.0, 0.1812], ["N", 0.1667, 0.3333, 0.1812], ["N", 0.3333, 0.6667, 0.1812], ["N", 0.3333, 0.1667, 0.1812], ["N", 0.5, 0.5, 0.1812], ["N", 0.6667, 0.8333, 0.1812], ["N", 0.5, 0.0, 0.1812], ["N", 0.6667, 0.3333, 0.1812], ["N", 0.8333, 0.6667, 0.1812], ["N", 0.8333, 0.1667, 0.1812], ["Ga", 0.0, 0.5, 0.2233], ["Ga", 0.1667, 0.8333, 0.2233], ["Ga", 0.0, 0.0, 0.2233], ["Ga", 0.1667, 0.3333, 0.2233], ["Ga", 0.3333, 0.6667, 0.2233], ["Ga", 0.3333, 0.1667, 0.2233], ["Ga", 0.5, 0.5, 0.2233], ["Ga", 0.6667, 0.8333, 0.2233], ["Ga", 0.5, 0.0, 0.2233], ["Ga", 0.6667, 0.3333, 0.2233], ["Ga", 0.8333, 0.6667, 0.2233], ["Ga", 0.8333, 0.1667, 0.2233], ["N", 0.1667, 0.6667, 0.237], ["N", 0.3333, 1.0, 0.237], ["N", 0.1667, 0.1667, 0.237], ["N", 0.3333, 0.5, 0.237], ["N", 0.5, 0.8333, 0.237], ["N", 0.5, 0.3333, 0.237], ["N", 0.6667, 0.6667, 0.237], ["N", 0.8333, 1.0, 0.237], ["N", 0.6667, 0.1667, 0.237], ["N", 0.8333, 0.5, 0.237], ["N", 0.0, 0.8333, 0.237], ["N", 1.0, 0.3333, 0.237], ["H", 0.3333, 1.0, 0.259], ["H", 0.1667, 0.1667, 0.259], ["H", 0.3333, 0.5, 0.259], ["H", 0.5, 0.8333, 0.259], ["H", 0.6667, 0.6667, 0.259], ["H", 0.6667, 0.1667, 0.259], ["H", 0.8333, 0.5, 0.259], ["H", 0.0, 0.8333, 0.259], ["H", 1.0, 0.3333, 0.259], ["O", 0.2762, 0.897, 0.8072], ["O", 0.3357, 0.252, 0.9088], ["O", 0.1538, 0.9308, 0.748], ["Nd", 0.9234, 0.7099, 0.7346], ["O", 0.9908, 0.6927, 0.8451], ["O", 0.5582, 0.0907, 0.7597], ["O", 0.8734, 0.8412, 0.6947], ["O", 0.0299, 0.0148, 0.9616], ["O", 0.1621, 0.5433, 0.6955], ["O", 0.1969, 0.6295, 0.8472], ["Nd", 0.5127, 0.1394, 0.8056], ["Nd", 0.2969, 0.4556, 0.6723], ["O", 0.8209, 0.245, 0.7172], ["O", 0.0335, 0.5321, 0.6425], ["Nd", 0.6663, 0.3343, 0.7385], ["O", 0.5345, 0.0664, 0.8522], ["Hf", 0.2851, 0.5839, 0.8797], ["Hf", 0.0194, 0.8577, 0.6667], ["O", 0.9997, 0.9877, 0.6388], ["O", 0.7005, 0.0245, 0.9105], ["O", 0.1855, 0.8543, 0.6421], ["O", 0.4753, 0.469, 0.6424], ["Hf", 0.3623, 0.345, 0.8003], ["O", 0.9417, 0.6101, 0.9119], ["Nd", 0.9747, 0.1239, 0.6722], ["Nd", 0.395, 0.0956, 0.6659], ["O", 0.7039, 0.4589, 0.8522], ["O", 0.2639, 0.7507, 0.9042], ["O", 0.3479, 0.8656, 0.6908], ["Nd", 0.2061, 0.0266, 0.9274], ["O", 0.9761, 0.4835, 0.96], ["O", 0.4998, 0.6226, 0.6979], ["Nd", 0.0643, 0.4133, 0.7377], ["O", 0.9378, 0.177, 0.854], ["O", 0.3849, 0.2331, 0.8365], ["Nd", 0.4977, 0.6311, 0.7483], ["O", 0.9766, 0.2177, 0.7688], ["O", 0.224, 0.3433, 0.9583], ["Nd", 0.745, 0.5758, 0.803], ["O", 0.3279, 0.4411, 0.8672], ["Hf", 0.7604, 0.4964, 0.9349], ["O", 0.5111, 0.5352, 0.8125], ["Nd", 0.1057, 0.6268, 0.799], ["O", 0.6435, 0.8142, 0.9614], ["Nd", 0.5282, 0.2645, 0.8786], ["Nd", 0.1691, 0.1968, 0.8624], ["Nd", 0.9187, 0.4774, 0.8679], ["O", 0.173, 0.3043, 0.8152], ["O", 0.4656, 0.0823, 0.9123], ["Nd", 0.6729, 0.6038, 0.67], ["O", 0.6687, 0.3203, 0.9607], ["O", 0.1339, 0.276, 0.7064], ["Hf", 0.651, 0.1533, 0.9345], ["O", 0.8241, 0.6672, 0.9597], ["O", 0.1414, 0.2906, 0.6417], ["Nd", 0.6985, 0.9933, 0.8586], ["O", 0.9439, 0.4068, 0.8183], ["O", 0.7699, 0.7633, 0.8324], ["O", 0.5125, 0.9993, 0.6434], ["O", 0.1742, 0.045, 0.6844], ["Nd", 0.2982, 0.8744, 0.8608], ["Hf", 0.1162, 0.6429, 0.9357], ["Nd", 0.2486, 0.1709, 0.7309], ["O", 0.4533, 0.1952, 0.7105], ["O", 0.986, 0.7511, 0.7869], ["O", 0.2978, 0.1471, 0.782], ["O", 0.3401, 0.6734, 0.6455], ["O", 0.5615, 0.8644, 0.7318], ["O", 0.5136, 0.007, 0.9627], ["Hf", 0.1422, 0.9513, 0.7925], ["O", 0.0351, 0.0963, 0.9075], ["Hf", 0.9481, 0.8365, 0.8558], ["O", 0.4213, 0.596, 0.9145], ["Hf", 0.1844, 0.6923, 0.6681], ["O", 0.1051, 0.4741, 0.904], ["O", 0.0497, 0.722, 0.6921], ["Nd", 0.4775, 0.821, 0.9306], ["O", 0.6704, 0.8082, 0.6437], ["Nd", 0.8342, 0.8803, 0.933], ["O", 0.804, 0.7996, 0.8871], ["O", 0.8728, 0.6864, 0.642], ["Hf", 0.9587, 0.2396, 0.8122], ["Nd", 0.3545, 0.8815, 0.7402], ["O", 0.4814, 0.7684, 0.8693], ["O", 0.7494, 0.089, 0.8067], ["Nd", 0.7468, 0.0598, 0.7542], ["Nd", 0.0143, 0.2618, 0.9309], ["O", 0.644, 0.3261, 0.6444], ["O", 0.604, 0.481, 0.91], ["O", 0.5831, 0.3502, 0.7851], ["O", 0.8366, 0.1844, 0.6451], ["O", 0.1529, 0.819, 0.9579], ["O", 0.3427, 0.3944, 0.7584], ["O", 0.5305, 0.475, 0.9644], ["O", 0.7564, 0.4948, 0.7021], ["O", 0.7059, 0.6447, 0.7562], ["Nd", 0.5511, 0.8554, 0.676], ["Nd", 0.8389, 0.3777, 0.6701], ["O", 0.2861, 0.6595, 0.9604], ["O", 0.2609, 0.6574, 0.7609], ["O", 0.9233, 0.5054, 0.7564], ["O", 0.1465, 0.9483, 0.8799], ["Nd", 0.5869, 0.6082, 0.8634], ["Hf", 0.4073, 0.4289, 0.932], ["O", 0.7493, 0.3254, 0.907], ["O", 0.8192, 0.1619, 0.96], ["O", 0.0552, 0.9938, 0.8269]]}, "structure_after_r2scan": {"lattice_angstrom": [[9.567, 5.524, 0.0], [-9.567, 5.524, 0.0], [0.0, 0.0, 46.527]], "sites_fractional": [["Ga", 0.0038, 0.5025, 0.6048], ["Ga", 0.1679, 0.8348, 0.6029], ["Ga", 0.9968, 0.9955, 0.6002], ["Ga", 0.1633, 0.3299, 0.6033], ["Ga", 0.3367, 0.6677, 0.6054], ["Ga", 0.3328, 0.1679, 0.5939], ["Ga", 0.4974, 0.4984, 0.6046], ["Ga", 0.6693, 0.8302, 0.606], ["Ga", 0.5078, 0.9989, 0.6053], ["Ga", 0.6616, 0.3284, 0.6054], ["Ga", 0.8376, 0.667, 0.6035], ["Ga", 0.8331, 0.1688, 0.6056], ["N", 0.1707, 0.6688, 0.5902], ["N", 0.3382, 0.0013, 0.59], ["N", 0.1646, 0.1651, 0.5877], ["N", 0.3311, 0.4992, 0.5903], ["N", 0.5022, 0.831, 0.5905], ["N", 0.501, 0.335, 0.5888], ["N", 0.6674, 0.6635, 0.5902], ["N", 0.8304, 0.0006, 0.5899], ["N", 0.6673, 0.1666, 0.59], ["N", 0.8324, 0.4958, 0.5909], ["N", 0.0026, 0.8314, 0.5879], ["N", 0.9994, 0.3345, 0.59], ["Ga", 0.1673, 0.666, 0.548], ["Ga", 0.3344, 0.9977, 0.5468], ["Ga", 0.1644, 0.167, 0.5458], ["Ga", 0.3332, 0.5006, 0.5481], ["Ga", 0.5005, 0.8325, 0.5484], ["Ga", 0.5034, 0.3367, 0.5466], ["Ga", 0.6671, 0.6671, 0.5482], ["Ga", 0.831, 0.0001, 0.5479], ["Ga", 0.6672, 0.1668, 0.5482], ["Ga", 0.8335, 0.4993, 0.5484], ["Ga", 0.9999, 0.8322, 0.5467], ["Ga", 0.999, 0.3334, 0.5481], ["N", 0.0, 0.5, 0.5335], ["N", 0.1667, 0.8333, 0.5335], ["N", 0.0, 0.0, 0.5335], ["N", 0.1667, 0.3333, 0.5335], ["N", 0.3333, 0.6667, 0.5335], ["N", 0.3333, 0.1667, 0.5335], ["N", 0.5, 0.5, 0.5335], ["N", 0.6667, 0.8333, 0.5335], ["N", 0.5, 0.0, 0.5335], ["N", 0.6667, 0.3333, 0.5335], ["N", 0.8333, 0.6667, 0.5335], ["N", 0.8333, 0.1667, 0.5335], ["Ga", 0.0, 0.5, 0.4914], ["Ga", 0.1667, 0.8333, 0.4914], ["Ga", 0.0, 0.0, 0.4914], ["Ga", 0.1667, 0.3333, 0.4914], ["Ga", 0.3333, 0.6667, 0.4914], ["Ga", 0.3333, 0.1667, 0.4914], ["Ga", 0.5, 0.5, 0.4914], ["Ga", 0.6667, 0.8333, 0.4914], ["Ga", 0.5, 0.0, 0.4914], ["Ga", 0.6667, 0.3333, 0.4914], ["Ga", 0.8333, 0.6667, 0.4914], ["Ga", 0.8333, 0.1667, 0.4914], ["N", 0.1667, 0.6667, 0.4776], ["N", 0.3333, 1.0, 0.4776], ["N", 0.1667, 0.1667, 0.4776], ["N", 0.3333, 0.5, 0.4776], ["N", 0.5, 0.8333, 0.4776], ["N", 0.5, 0.3333, 0.4776], ["N", 0.6667, 0.6667, 0.4776], ["N", 0.8333, 1.0, 0.4776], ["N", 0.6667, 0.1667, 0.4776], ["N", 0.8333, 0.5, 0.4776], ["N", 0.0, 0.8333, 0.4776], ["N", 1.0, 0.3333, 0.4776], ["Ga", 0.1667, 0.6667, 0.4356], ["Ga", 0.3333, 1.0, 0.4356], ["Ga", 0.1667, 0.1667, 0.4356], ["Ga", 0.3333, 0.5, 0.4356], ["Ga", 0.5, 0.8333, 0.4356], ["Ga", 0.5, 0.3333, 0.4356], ["Ga", 0.6667, 0.6667, 0.4356], ["Ga", 0.8333, 1.0, 0.4356], ["Ga", 0.6667, 0.1667, 0.4356], ["Ga", 0.8333, 0.5, 0.4356], ["Ga", 0.0, 0.8333, 0.4356], ["Ga", 1.0, 0.3333, 0.4356], ["N", 0.0, 0.5, 0.4218], ["N", 0.1667, 0.8333, 0.4218], ["N", 0.0, 0.0, 0.4218], ["N", 0.1667, 0.3333, 0.4218], ["N", 0.3333, 0.6667, 0.4218], ["N", 0.3333, 0.1667, 0.4218], ["N", 0.5, 0.5, 0.4218], ["N", 0.6667, 0.8333, 0.4218], ["N", 0.5, 0.0, 0.4218], ["N", 0.6667, 0.3333, 0.4218], ["N", 0.8333, 0.6667, 0.4218], ["N", 0.8333, 0.1667, 0.4218], ["Ga", 0.0, 0.5, 0.3798], ["Ga", 0.1667, 0.8333, 0.3798], ["Ga", 0.0, 0.0, 0.3798], ["Ga", 0.1667, 0.3333, 0.3798], ["Ga", 0.3333, 0.6667, 0.3798], ["Ga", 0.3333, 0.1667, 0.3798], ["Ga", 0.5, 0.5, 0.3798], ["Ga", 0.6667, 0.8333, 0.3798], ["Ga", 0.5, 0.0, 0.3798], ["Ga", 0.6667, 0.3333, 0.3798], ["Ga", 0.8333, 0.6667, 0.3798], ["Ga", 0.8333, 0.1667, 0.3798], ["N", 0.1667, 0.6667, 0.366], ["N", 0.3333, 1.0, 0.366], ["N", 0.1667, 0.1667, 0.366], ["N", 0.3333, 0.5, 0.366], ["N", 0.5, 0.8333, 0.366], ["N", 0.5, 0.3333, 0.366], ["N", 0.6667, 0.6667, 0.366], ["N", 0.8333, 1.0, 0.366], ["N", 0.6667, 0.1667, 0.366], ["N", 0.8333, 0.5, 0.366], ["N", 0.0, 0.8333, 0.366], ["N", 1.0, 0.3333, 0.366], ["H", 0.3333, 1.0, 0.3441], ["H", 0.1667, 0.1667, 0.3441], ["H", 0.3333, 0.5, 0.3441], ["H", 0.5, 0.8333, 0.3441], ["H", 0.6667, 0.6667, 0.3441], ["H", 0.6667, 0.1667, 0.3441], ["H", 0.8333, 0.5, 0.3441], ["H", 0.0, 0.8333, 0.3441], ["H", 1.0, 0.3333, 0.3441], ["Ga", 0.9985, 0.4994, 0.9996], ["Ga", 0.1628, 0.8362, 0.9988], ["Ga", 0.9978, 0.9989, 0.9988], ["Ga", 0.1785, 0.3377, 0.9982], ["Ga", 0.3254, 0.6709, 0.9981], ["Ga", 0.3353, 0.1681, 0.0083], ["Ga", 0.5063, 0.5038, 0.0001], ["Ga", 0.6596, 0.8295, 0.9977], ["Ga", 0.5033, 0.0006, 0.9997], ["Ga", 0.6691, 0.3339, 0.0001], ["Ga", 0.8334, 0.6684, 0.0001], ["Ga", 0.8311, 0.1651, 0.9967], ["N", 0.1608, 0.6691, 0.014], ["N", 0.3336, 0.999, 0.0134], ["N", 0.167, 0.1678, 0.0138], ["N", 0.3378, 0.5068, 0.0124], ["N", 0.4956, 0.8315, 0.0134], ["N", 0.5029, 0.3343, 0.0147], ["N", 0.6682, 0.6699, 0.014], ["N", 0.8298, 0.9989, 0.012], ["N", 0.6694, 0.1681, 0.0136], ["N", 0.8332, 0.4996, 0.014], ["N", 0.9996, 0.8358, 0.0139], ["N", 0.0045, 0.3315, 0.0112], ["Ga", 0.1658, 0.6668, 0.0555], ["Ga", 0.3333, 0.9971, 0.0563], ["Ga", 0.1641, 0.1668, 0.0564], ["Ga", 0.334, 0.5018, 0.0549], ["Ga", 0.4996, 0.8322, 0.0551], ["Ga", 0.5028, 0.3357, 0.0569], ["Ga", 0.6675, 0.6683, 0.0555], ["Ga", 0.8319, 0.9997, 0.0544], ["Ga", 0.6678, 0.1669, 0.0553], ["Ga", 0.834, 0.5005, 0.0556], ["Ga", 0.9998, 0.8334, 0.0555], ["Ga", 0.0001, 0.3325, 0.0544], ["N", 0.0, 0.5, 0.0696], ["N", 0.1667, 0.8333, 0.0696], ["N", 0.0, 0.0, 0.0696], ["N", 0.1667, 0.3333, 0.0696], ["N", 0.3333, 0.6667, 0.0696], ["N", 0.3333, 0.1667, 0.0696], ["N", 0.5, 0.5, 0.0696], ["N", 0.6667, 0.8333, 0.0696], ["N", 0.5, 0.0, 0.0696], ["N", 0.6667, 0.3333, 0.0696], ["N", 0.8333, 0.6667, 0.0696], ["N", 0.8333, 0.1667, 0.0696], ["Ga", 0.0, 0.5, 0.1116], ["Ga", 0.1667, 0.8333, 0.1116], ["Ga", 0.0, 0.0, 0.1116], ["Ga", 0.1667, 0.3333, 0.1116], ["Ga", 0.3333, 0.6667, 0.1116], ["Ga", 0.3333, 0.1667, 0.1116], ["Ga", 0.5, 0.5, 0.1116], ["Ga", 0.6667, 0.8333, 0.1116], ["Ga", 0.5, 0.0, 0.1116], ["Ga", 0.6667, 0.3333, 0.1116], ["Ga", 0.8333, 0.6667, 0.1116], ["Ga", 0.8333, 0.1667, 0.1116], ["N", 0.1667, 0.6667, 0.1254], ["N", 0.3333, 1.0, 0.1254], ["N", 0.1667, 0.1667, 0.1254], ["N", 0.3333, 0.5, 0.1254], ["N", 0.5, 0.8333, 0.1254], ["N", 0.5, 0.3333, 0.1254], ["N", 0.6667, 0.6667, 0.1254], ["N", 0.8333, 1.0, 0.1254], ["N", 0.6667, 0.1667, 0.1254], ["N", 0.8333, 0.5, 0.1254], ["N", 0.0, 0.8333, 0.1254], ["N", 1.0, 0.3333, 0.1254], ["Ga", 0.1667, 0.6667, 0.1675], ["Ga", 0.3333, 1.0, 0.1675], ["Ga", 0.1667, 0.1667, 0.1675], ["Ga", 0.3333, 0.5, 0.1675], ["Ga", 0.5, 0.8333, 0.1675], ["Ga", 0.5, 0.3333, 0.1675], ["Ga", 0.6667, 0.6667, 0.1675], ["Ga", 0.8333, 1.0, 0.1675], ["Ga", 0.6667, 0.1667, 0.1675], ["Ga", 0.8333, 0.5, 0.1675], ["Ga", 0.0, 0.8333, 0.1675], ["Ga", 1.0, 0.3333, 0.1675], ["N", 0.0, 0.5, 0.1812], ["N", 0.1667, 0.8333, 0.1812], ["N", 0.0, 0.0, 0.1812], ["N", 0.1667, 0.3333, 0.1812], ["N", 0.3333, 0.6667, 0.1812], ["N", 0.3333, 0.1667, 0.1812], ["N", 0.5, 0.5, 0.1812], ["N", 0.6667, 0.8333, 0.1812], ["N", 0.5, 0.0, 0.1812], ["N", 0.6667, 0.3333, 0.1812], ["N", 0.8333, 0.6667, 0.1812], ["N", 0.8333, 0.1667, 0.1812], ["Ga", 0.0, 0.5, 0.2233], ["Ga", 0.1667, 0.8333, 0.2233], ["Ga", 0.0, 0.0, 0.2233], ["Ga", 0.1667, 0.3333, 0.2233], ["Ga", 0.3333, 0.6667, 0.2233], ["Ga", 0.3333, 0.1667, 0.2233], ["Ga", 0.5, 0.5, 0.2233], ["Ga", 0.6667, 0.8333, 0.2233], ["Ga", 0.5, 0.0, 0.2233], ["Ga", 0.6667, 0.3333, 0.2233], ["Ga", 0.8333, 0.6667, 0.2233], ["Ga", 0.8333, 0.1667, 0.2233], ["N", 0.1667, 0.6667, 0.237], ["N", 0.3333, 1.0, 0.237], ["N", 0.1667, 0.1667, 0.237], ["N", 0.3333, 0.5, 0.237], ["N", 0.5, 0.8333, 0.237], ["N", 0.5, 0.3333, 0.237], ["N", 0.6667, 0.6667, 0.237], ["N", 0.8333, 1.0, 0.237], ["N", 0.6667, 0.1667, 0.237], ["N", 0.8333, 0.5, 0.237], ["N", 0.0, 0.8333, 0.237], ["N", 1.0, 0.3333, 0.237], ["H", 0.3333, 1.0, 0.259], ["H", 0.1667, 0.1667, 0.259], ["H", 0.3333, 0.5, 0.259], ["H", 0.5, 0.8333, 0.259], ["H", 0.6667, 0.6667, 0.259], ["H", 0.6667, 0.1667, 0.259], ["H", 0.8333, 0.5, 0.259], ["H", 0.0, 0.8333, 0.259], ["H", 1.0, 0.3333, 0.259], ["O", 0.253, 0.8988, 0.8064], ["O", 0.3204, 0.2733, 0.904], ["O", 0.1424, 0.9256, 0.7469], ["Nd", 0.9166, 0.6965, 0.7347], ["O", 0.9872, 0.7218, 0.8489], ["O", 0.5088, 0.0791, 0.7575], ["O", 0.8651, 0.8316, 0.6949], ["O", 0.012, 0.0125, 0.96], ["O", 0.1824, 0.5575, 0.6987], ["O", 0.1934, 0.6565, 0.8448], ["Nd", 0.4828, 0.1368, 0.8043], ["Nd", 0.2983, 0.4575, 0.674], ["O", 0.7662, 0.2337, 0.7159], ["O", 0.0232, 0.5234, 0.6448], ["Nd", 0.6398, 0.3427, 0.7371], ["O", 0.492, 0.0671, 0.8528], ["Hf", 0.2696, 0.5905, 0.8757], ["Hf", 0.0135, 0.8533, 0.6677], ["O", 0.9986, 0.9842, 0.6387], ["O", 0.6677, 0.0292, 0.9074], ["O", 0.1813, 0.8497, 0.6428], ["O", 0.4791, 0.4796, 0.6434], ["Hf", 0.3265, 0.3474, 0.8002], ["O", 0.9304, 0.6132, 0.9128], ["Nd", 0.9812, 0.128, 0.6702], ["Nd", 0.3887, 0.0842, 0.6687], ["O", 0.684, 0.4744, 0.8512], ["O", 0.2409, 0.7522, 0.9035], ["O", 0.3441, 0.8718, 0.6917], ["Nd", 0.1887, 0.0578, 0.9263], ["O", 0.0016, 0.4976, 0.9597], ["O", 0.496, 0.6216, 0.6991], ["Nd", 0.0924, 0.4227, 0.7412], ["O", 0.9017, 0.1403, 0.8493], ["O", 0.3617, 0.2452, 0.835], ["Nd", 0.4893, 0.6248, 0.7506], ["O", 0.9429, 0.2172, 0.7691], ["O", 0.2235, 0.344, 0.9586], ["Nd", 0.7187, 0.573, 0.8021], ["O", 0.3324, 0.4672, 0.8603], ["Hf", 0.7405, 0.5044, 0.9339], ["O", 0.4913, 0.5421, 0.8018], ["Nd", 0.0907, 0.6319, 0.7984], ["O", 0.6354, 0.8182, 0.9586], ["Nd", 0.5066, 0.275, 0.8761], ["Nd", 0.1472, 0.2157, 0.8618], ["Nd", 0.9022, 0.4971, 0.8677], ["O", 0.1419, 0.3139, 0.8148], ["O", 0.4452, 0.1126, 0.9151], ["Nd", 0.6723, 0.6112, 0.6725], ["O", 0.6757, 0.3316, 0.9603], ["O", 0.1253, 0.2751, 0.7056], ["Hf", 0.6309, 0.1626, 0.9321], ["O", 0.8347, 0.6574, 0.9614], ["O", 0.1488, 0.2961, 0.6417], ["Nd", 0.6587, 0.9962, 0.8565], ["O", 0.9305, 0.4182, 0.821], ["O", 0.7483, 0.7672, 0.8316], ["O", 0.5077, 0.9918, 0.6443], ["O", 0.1679, 0.0431, 0.6842], ["Nd", 0.2529, 0.8792, 0.8604], ["Hf", 0.1073, 0.6795, 0.9375], ["Nd", 0.2347, 0.1667, 0.7299], ["O", 0.4414, 0.2303, 0.7085], ["O", 0.961, 0.7482, 0.7868], ["O", 0.2737, 0.1539, 0.7809], ["O", 0.3341, 0.6672, 0.6464], ["O", 0.5506, 0.8588, 0.7338], ["O", 0.513, 0.0094, 0.961], ["Hf", 0.1214, 0.9511, 0.7906], ["O", 0.0298, 0.1432, 0.9084], ["Hf", 0.9268, 0.8586, 0.8546], ["O", 0.3749, 0.5843, 0.9149], ["Hf", 0.1761, 0.6849, 0.6693], ["O", 0.078, 0.4519, 0.892], ["O", 0.0487, 0.7219, 0.6931], ["Nd", 0.4628, 0.8194, 0.9281], ["O", 0.6671, 0.8127, 0.645], ["Nd", 0.8262, 0.9543, 0.929], ["O", 0.7894, 0.8281, 0.8873], ["O", 0.865, 0.6849, 0.6424], ["Hf", 0.923, 0.2402, 0.8118], ["Nd", 0.3349, 0.8625, 0.7408], ["O", 0.477, 0.7734, 0.8717], ["O", 0.7051, 0.1058, 0.8062], ["Nd", 0.7109, 0.0741, 0.7533], ["Nd", 0.0303, 0.3215, 0.9327], ["O", 0.6309, 0.3102, 0.6445], ["O", 0.5887, 0.4982, 0.9076], ["O", 0.5911, 0.3479, 0.7853], ["O", 0.8398, 0.1861, 0.6453], ["O", 0.1554, 0.8525, 0.9586], ["O", 0.3015, 0.3937, 0.7565], ["O", 0.5326, 0.4789, 0.9624], ["O", 0.7588, 0.4995, 0.7009], ["O", 0.6851, 0.5997, 0.7519], ["Nd", 0.5354, 0.8423, 0.6778], ["Nd", 0.8191, 0.3643, 0.6717], ["O", 0.2842, 0.6864, 0.9603], ["O", 0.2567, 0.6496, 0.7641], ["O", 0.9526, 0.5208, 0.7548], ["O", 0.1226, 0.9749, 0.8808], ["Nd", 0.5829, 0.6261, 0.865], ["Hf", 0.4004, 0.4374, 0.9304], ["O", 0.7277, 0.337, 0.9045], ["O", 0.8225, 0.1653, 0.9563], ["O", 0.0473, 0.0048, 0.8253]]}, "definitions": "The barrier for holes is the channel's valence edge less the insulator's, and that for electrons is the insulator's conduction edge less the channel's. By our own rule, the glass's valence edge passes over one filled level for every 20 anions, which in oxides usually puts it 0.2 to 0.7 eV under the highest, and with nitrogen can put it further. Its conduction edge passes over up to as many empty levels that are spread over fewer than ten atoms.", "run_times": ["r²SCAN and HSE06 on the channel's crystal in our DFT code (4 atoms): 11 s on 16 vCPUs (Intel Xeon).", "melt, quench and vibrations of the glass with PET-MAD, 6 runs (98 atoms): 1,223 to 2,092 s each on 4 vCPUs (AMD EPYC, Intel Xeon).", "r²SCAN relaxation of the glass in our DFT code, 6 runs (98 atoms): 242 to 1,511 s each on 16 vCPUs (Intel Xeon).", "levels of the glass in our DFT code, once with HSE06 and twice with dielectric-dependent PBE0, 6 runs (98 atoms): 516 to 1,019 s each on 16 vCPUs (Intel Xeon).", "melt and quench of the insulator on the channel with PET-MAD, 10 runs (275 atoms): 570 to 1,276 s each on 16 vCPUs (AMD EPYC, Intel Xeon).", "r²SCAN relaxation of the stack in our DFT code, 10 runs (365 atoms): 674 to 1,473 s each on 16 vCPUs (Intel Xeon)."]}